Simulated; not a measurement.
{"kind": "a ferroelectric domain wall in a random alloy", "material": "Al₀.₃₃₃Ga₀.₆₆₇N", "phase": "wurtzite (P6₃mc), whose non-polar parent has flat hexagonal layers. That phase is assumed, and needn't be the stable one, nor switch in practice", "condition": "on its own relaxed lattice", "wall": "180° wall on (21-30), an IDB* with a kink every 2½ cells, whose step moves those kinks", "method": "Plane-wave PAW DFT at 0 K, with no applied field and no zero-point energy, in the DFT code, whose builds are named with the runs below. The main method is r²SCAN+rVV10, on whose forces the structures were relaxed. The periodic cell has 216 sites and two walls, and is 28 Å long. It holds one random arrangement (number 1), with the guests spread evenly over the planes, and its lattice is the single domain's, relaxed in the host's shape. The wall's energy is the mean of four walls, from two cells in which the domains have changed places, so that the alloy's local preference for either domain cancels. One wall was then put at four places, 1.0 Å apart, which climbing elastic bands join. The learned potential PET-MAD proposed starts and steps. It relaxed 6 shaken copies of each single domain, 11 of each place of the wall and several starting paths for each band, and DFT tried the lowest. A copy of a single domain in which a row had reversed wasn't counted, though in a rich alloy one can be lower. The values in r²SCAN, PBEsol, LDA and HSE06 are single points on the main method's structures, stretched as each one's lattice of the pure host is, which tend to agree better than separate relaxations would. In a rich alloy the pure host's stretch leaves the other methods under stress. The DFT code's energies are on a shifted 2×2×1 k-mesh, at a cutoff of 540 eV (510 in HSE06). Its search for lower electronic states was on for each of those points, which were closed shells, without spin. Each step reverses only two columns, so its barrier goes by the few cations in those, and no mean is given.", "numerical_checks": "One arrangement in a small cell is only a sample. Along one series of AlScN the wall's energy strayed from a smooth trend by up to about 20%. Barriers hold only for the cell that is named, since in AlN eight lone defects' effects on one changed by 100% of their mean size, on average, in a cell of twice the area.", "series": ["The 180° wall on (21-30), an IDB* with a kink every 2½ cells, whose step moves those kinks, in AlN alloyed with Ga, in arrangement 1, changing the share of its Al that is replaced", "The 180° wall on (21-30), an IDB* with a kink every 2½ cells, whose step moves those kinks, in AlN with about 67% of its Al replaced, in arrangement 1, changing the guests"], "lab_check": "No measured barrier or binding energy was found, nor any directly measured wall energy, so those are unchecked. The main method met five of six marks on walls' structure and gap, which were set beforehand. At GaN's (10-10) wall one domain's Ga layers lie 7.5 pm along c from the other's N layers, against a measured 8 ± 1 (7% less), and the wall expands by 4.7 pm, against 0 ± 4, which is the miss (1.7% of the planes' spacing; Labat et al., doi:10.1021/acsnano.5b03857). That plane is lower than (11-20), as is seen. The gap there is unchanged within 0.4%, where luminescence suggests a fall of 0.55% (arXiv:1607.04036). That met its mark only barely, so small changes of a gap shouldn't be trusted. In GaN with 31% Sc, the steps between facing columns are 2% larger for the metals, and 15% smaller for N, than those imaged in a film that its authors modelled at that share (arXiv:2312.08645).", "wall_energy_mJ_per_m2": {"r²SCAN+rVV10": 370, "r²SCAN": 352, "PBEsol": 350, "LDA": 373, "HSE06": 347}, "agreement": "The methods agree on the sign of the wall's energy, and span 7% of the largest value.", "frame": "The wall lies in the xy plane, with the domain A above it and B below, and a step moves it upwards, so that B grows. From the non-polar parent, A's cations are shifted against its anions towards +x, and B's towards −x, and at a 90° wall both towards +z as well. A row is a line of atoms along x.", "steps": [{"band": 1, "cations_in_the_rows_that_reverse": {"Al": 1, "Ga": 3}, "barrier_upwards_and_downwards_eV": {"r²SCAN+rVV10": [1.142, 1.104], "r²SCAN": [1.143, 1.106], "PBEsol": [1.064, 1.03], "LDA": [1.1, 1.071], "HSE06": [1.139, 1.106]}}, {"band": 2, "cations_in_the_rows_that_reverse": {"Ga": 3, "Al": 1}, "barrier_upwards_and_downwards_eV": {"r²SCAN+rVV10": [1.141, 1.152], "r²SCAN": [1.144, 1.153], "PBEsol": [1.064, 1.073], "LDA": [1.105, 1.11], "HSE06": [1.144, 1.15]}}, {"band": 3, "cations_in_the_rows_that_reverse": {"Al": 1, "Ga": 3}, "barrier_upwards_and_downwards_eV": {"r²SCAN+rVV10": [1.19, 1.198], "r²SCAN": [1.191, 1.201], "PBEsol": [1.108, 1.114], "LDA": [1.146, 1.156], "HSE06": [1.185, 1.198]}}], "in_r²SCAN+rVV10": {"lattice_Å": {"a": 3.151, "c": 5.115}, "shift_between_the_domains_as_a_share_of_the_pure_host's": 1.062, "wall's_area_in_the_cell_Å2": 85.3, "pure_host's_wall_energy_mJ_per_m2": 292, "bonds_and_charges": {"about": "An ion's neighbours are the counter-ions within 1.27 times the mean of its three shortest bonds.", "in_a_single_domain": {"Al": {"ions_by_number_of_neighbours": {"4": 36}, "shortest_mean_longest_bond_Å": [1.881, 1.892, 1.913], "least_and_most_Bader_charge": [2.5, 2.5]}, "N": {"least_and_most_Bader_charge": [-2.49, -1.67]}, "Ga": {"ions_by_number_of_neighbours": {"4": 72}, "shortest_mean_longest_bond_Å": [1.929, 1.943, 1.964], "least_and_most_Bader_charge": [1.66, 1.67]}}, "within_2.9_Å_of_the_walls": {"Al": {"ions_by_number_of_neighbours": {"4": 16}, "shortest_mean_longest_bond_Å": [1.85, 1.887, 1.917], "least_and_most_Bader_charge": [2.5, 2.5]}, "N": {"least_and_most_Bader_charge": [-2.31, -1.67]}, "Ga": {"ions_by_number_of_neighbours": {"4": 32}, "shortest_mean_longest_bond_Å": [1.894, 1.936, 1.996], "least_and_most_Bader_charge": [1.66, 1.69]}}}}, "gap_on_the_k-mesh,_which_misses_Γ,_in_a_single_domain_and_with_the_walls_eV": {"r²SCAN+rVV10": [4.0, 3.97], "HSE06": [4.86, 4.84]}, "structure_in_r²SCAN+rVV10": {"about": "The atoms within 2.9 Å of the plane where the domains were joined, in Å.", "cell": [[10.229, 0.0, 0.0], [0.0, 8.336, 0.0], [-0.008, 2.974, 27.946]], "atoms": ["Al -0.453 2.394 -2.771", "N 2.735 2.430 -2.779", "Ga 4.678 2.393 -2.799", "N 7.877 2.347 -2.806", "Al 2.097 4.164 -2.424", "N 0.198 4.134 -2.386", "Ga 7.231 4.149 -2.433", "N 5.295 4.197 -2.472", "Ga -0.456 7.747 -1.722", "N 2.741 7.745 -1.744", "Ga 4.676 7.754 -1.753", "N 7.837 7.784 -1.753", "Ga 2.122 1.193 -1.451", "N 0.143 1.213 -1.456", "Al 7.258 1.199 -1.446", "N 5.345 1.192 -1.456", "Al -0.435 4.786 -0.729", "N 2.706 4.755 -0.759", "Ga 4.686 4.794 -0.748", "N 7.882 4.754 -0.727", "Ga 2.120 6.528 -0.392", "N 0.131 6.520 -0.350", "Ga 7.261 6.529 -0.413", "N 5.287 6.556 -0.393", "Ga 0.233 1.806 0.396", "N 2.206 1.781 0.387", "Ga 5.393 1.807 0.387", "N 7.383 1.819 0.338", "Ga 2.814 3.538 0.750", "N -0.372 3.583 0.726", "Al 7.946 3.549 0.725", "N 4.790 3.575 0.759", "Al 0.263 7.149 1.425", "N 2.175 7.150 1.445", "Ga 5.374 7.154 1.445", "N 7.340 7.153 1.416", "Ga 2.839 0.589 1.745", "N -0.340 0.553 1.743", "Ga 7.950 0.599 1.732", "N 4.782 0.615 1.779", "Ga 0.284 4.173 2.434", "N 2.224 4.136 2.483", "Al 5.395 4.153 2.432", "N 7.288 4.152 2.384", "Ga 2.841 5.946 2.782", "N -0.333 5.978 2.753", "Ga 7.955 5.943 2.766", "N 4.782 5.900 2.773"]}, "run_times": ["r²SCAN+rVV10 relaxation of the unit cell, with starts or steps proposed by the learned potential PET-MAD, and its Berry phases (4 atoms): 26 s on 8 vCPUs (AMD EPYC).", "r²SCAN+rVV10 relaxations and elastic bands of a clean wall in the DFT code, with starts or steps proposed by the learned potential PET-MAD (108 atoms): 710 s on 8 vCPUs (AMD EPYC).", "r²SCAN+rVV10 single points, with a search for lower electronic states (108 atoms): 142 s on 8 vCPUs (AMD EPYC).", "r²SCAN+rVV10 relaxations of the alloy's two single domains, in the DFT code, with starts or steps proposed by the learned potential PET-MAD (216 atoms): 305 s on 8 vCPUs (AMD EPYC).", "r²SCAN+rVV10 relaxations of the alloy with the wall at one place, in the DFT code, with starts or steps proposed by the learned potential PET-MAD, 5 runs (216 atoms): 268 to 364 s each on 8 vCPUs (AMD EPYC).", "r²SCAN+rVV10 elastic bands of one step of the wall, in the DFT code, with starts or steps proposed by the learned potential PET-MAD, 3 runs (216 atoms): 1,280 to 1,331 s each on 8 vCPUs (AMD EPYC).", "r²SCAN+rVV10 single points, with a search for lower electronic states (216 atoms): 537 s on 16 vCPUs (AMD EPYC).", "r²SCAN relaxation of the unit cell, with starts or steps proposed by the learned potential PET-MAD, and its Berry phases (4 atoms): 22 s on 8 vCPUs (AMD EPYC).", "r²SCAN single points, with a search for lower electronic states (216 atoms): 405 s on 16 vCPUs (AMD EPYC).", "PBEsol relaxation of the unit cell, with starts or steps proposed by the learned potential PET-MAD, and its Berry phases (4 atoms): 20 s on 8 vCPUs (AMD EPYC).", "PBEsol single points, with a search for lower electronic states (216 atoms): 276 s on 16 vCPUs (AMD EPYC).", "LDA relaxation of the unit cell, with starts or steps proposed by the learned potential PET-MAD, and its Berry phases (4 atoms): 17 s on 8 vCPUs (AMD EPYC).", "LDA single points, with a search for lower electronic states (216 atoms): 305 s on 16 vCPUs (AMD EPYC).", "HSE06 relaxation of the unit cell, with starts or steps proposed by the learned potential PET-MAD (4 atoms): 19 s on 8 vCPUs (AMD EPYC).", "HSE06 single points, with a search for lower electronic states (216 atoms): 176 s on one H200."]}